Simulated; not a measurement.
{"formula": "VO(SO4)", "space_group": "Pnma", "property": "lattice thermal conductivity", "of": {"temperature_K": 600}, "method": {"name": "the phonons' Boltzmann equation with three-phonon, four-phonon and isotope scattering but none by spins, and wave-like tunnelling between branches, on forces from r²SCAN+U", "program": "The DFT code, and phono3py 4.13, with our own scripts for the force constants, the four-phonon rates and the isotopes' scattering", "known_error": "In our test of r²SCAN near 300 K on 7 crystals with such strongly damped phonons, it was typically a factor of 1.4 from the measured value, and mostly too low. None of those was a metal or a magnet, or held hydrogen. Our first tests had four-phonon rates from the quartic constants alone. With this record's method, on r²SCAN's or r²SCAN+rVV10's forces from the DFT code, 68 crystals' conductivities near 300 K lay a median of 12% above their measured values, and missed them by a factor of 1.3 on average. Most of those have no molecular ion."}, "notes": ["The conductivity is a mean over directions, for the perfect lattice as it is at 0 K, whether or not that survives to this temperature.", "The force constants were fitted to the forces in 50 randomly displaced supercells, with Born charges found by perturbation theory with PBEsol+U, on the crystal as relaxed in that, with a U of 2.4 eV on V.", "The forces are those of the antiferromagnetic state that was calculated, at 0 K. Heat that the spins carry is left out, and so is their scattering of phonons. That scattering would lower the lattice's part, above all where the spins are disordered. In our test at 300 K, MnF₂, MnO and MnTe, and NiO and Fe₂O₃ with a U, came out at 0.7 to 1.4 times their measured conductivities, but Cr₂O₃ at 3.4 times.", "The strongest bonds set the cubic forces' share, which says little of a loosely held atom.", "The carriers' medians are weighted by the heat that each mode carries, and that of the free path needn't be the product of the other two. These medians follow whichever modes still carry the heat, so more scattering can raise them.", "Branches are counted from the lowest at each wavevector.", "The phonons' mesh has 175 wavevectors, and a listed mode's share of the heat is that of all its equivalent wavevectors together. The modes nearest Γ also stand for the longer waves that the mesh misses, so their shares, and those of the lowest frequencies, depend on the mesh. The four-phonon rates are sampled at random, so the lifetime and share of a mode that is scattered mostly that way can be far off.", "Tunnelling between branches is in the conductivity, and is left out of the shares of the heat and of the medians.", "The grains' walls are taken to scatter every phonon. The values by axis within one grain have the bulk crystal's tunnelling.", "An element's sites are numbered in the order in which the structure lists them.", "The heat capacity and the diffusivity too are the vibrations' alone.", "Wavevectors q are in the reciprocal axes of the conventional cell.", "The remaining notes are on the crystal's structure and ground state.", "r²SCAN+U can choose the wrong magnetic order, or give one to a crystal that really has none.", "A U can give moments to a compound with one d electron that really has none, as it does the metal SrVO₃, and VO₂, whose ions really pair."], "caution": "Some of these results are doubtful; see the notes after them.", "structure": {"cell": {"a": 7.249, "b": 6.299, "c": 7.215}, "sites": [["V", "4c", 0.1624, 0.25, 0.2328], ["S", "4c", 0.3751, 0.25, 0.6283], ["O", "4c", 0.0474, 0.25, 0.9814], ["O", "4c", 0.2113, 0.25, 0.5072], ["O", "4c", 0.3781, 0.25, 0.1785], ["O", "8d", 0.1271, 0.564, 0.2517]], "relaxed_in": "r²SCAN+U (U = 1 eV on V)", "starting_structure": "a measured one from the Crystallography Open Database"}, "values": {"conductivity_W_per_m_K": 2.5, "conductivity_by_axis_W_per_m_K": {"a": 2.8, "b": 3.2, "c": 1.6}, "isotopically_pure_conductivity_W_per_m_K": 2.6, "conductivity_in_100_nm_grains_W_per_m_K": 2.3, "conductivity_by_axis_within_one_100_nm_grain_W_per_m_K": {"a": 2.6, "b": 2.9, "c": 1.5}, "frequency_below_which_heat_is_carried_in_100_nm_grains_cm-1": {"50%": 98, "90%": 928}, "percent_of_heat_by_the_lowest_three_branches_in_100_nm_grains": 39, "lattice_thermal_diffusivity_mm2_per_s": 0.85, "isochoric_heat_capacity_MJ_per_m3_K": 3.0, "heat_carriers": {"median_free_path_nm": 3.9, "median_speed_km_per_s": 3.2, "median_lifetime_ps": 1.3, "percent_of_heat_capacity_that_carries_half_the_heat": 1.8}, "frequency_below_which_heat_is_carried_cm-1": {"50%": 88, "90%": 927}, "percent_of_heat_by_frequency_cm-1": {"0 to 100": 55, "100 to 200": 17, "200 to 300": 5, "300 to 400": 5, "400 to 500": 1, "500 to 600": 0, "600 to 700": 1, "700 to 800": 0, "800 to 900": 3, "900 to 1000": 10, "over 1000": 2}, "percent_of_heat_by_branch": {"1": 18, "2": 17, "3": 9, "4": 5, "5": 8, "6": 2, "7 to 84": 41}, "modes_that_carry_the_most_heat": [{"branch": 1, "at": "q = (0, 1/7, 0)", "equivalent_wavevectors": 2, "frequency_cm-1": 23, "speed_km_per_s": 3.6, "lifetime_ps": 21, "percent_of_heat": 3.2}, {"branch": 5, "at": "q = (0, 1/7, 1/5)", "equivalent_wavevectors": 4, "frequency_cm-1": 75, "speed_km_per_s": 7.2, "lifetime_ps": 2.0, "percent_of_heat": 2.4}, {"branch": 2, "at": "q = (0, 1/7, 0)", "equivalent_wavevectors": 2, "frequency_cm-1": 25, "speed_km_per_s": 3.4, "lifetime_ps": 18, "percent_of_heat": 2.2}, {"branch": 2, "at": "q = (0, 0, 1/5)", "equivalent_wavevectors": 2, "frequency_cm-1": 38, "speed_km_per_s": 4.0, "lifetime_ps": 9.1, "percent_of_heat": 2.2}, {"branch": 2, "at": "q = (1/5, 0, 0)", "equivalent_wavevectors": 2, "frequency_cm-1": 41, "speed_km_per_s": 4.2, "lifetime_ps": 8.1, "percent_of_heat": 2.2}, {"branch": 1, "at": "q = (1/5, 0, 0)", "equivalent_wavevectors": 2, "frequency_cm-1": 32, "speed_km_per_s": 3.4, "lifetime_ps": 12, "percent_of_heat": 2.1}, {"branch": 3, "at": "q = (0, 0, 1/5)", "equivalent_wavevectors": 2, "frequency_cm-1": 40, "speed_km_per_s": 4.1, "lifetime_ps": 7.9, "percent_of_heat": 2.0}, {"branch": 1, "at": "q = (1/5, 1/7, 1/5)", "equivalent_wavevectors": 8, "frequency_cm-1": 47, "speed_km_per_s": 3.2, "lifetime_ps": 4.6, "percent_of_heat": 2.0}], "heat_capacity_weighted_anharmonic_linewidth_percent_of_frequency": 4.3, "cubic_forces_at_classical_thermal_displacements_percent_of_harmonic": 19, "four_phonon_percent_of_heat_carrying_phonons_scattering": 21, "tunnelling_percent_of_conductivity": 25}, "ground_state": {"method": "r²SCAN+U", "program": "dft", "energy_above_hull_meV_per_atom": 0, "magnetic_order": "antiferromagnetic"}, "notes_on_the_results": {"notes": ["The isotopes' scattering is by Tamura's formula, with each atom's density of modes from our own sum over 11,904 wavevectors, in place of phono3py's widths.", "The four-phonon rates are our own sum of the golden rule. Beside the quartic constants, their amplitude has the cubic ones in second order, which cancel much of the quartic term where stiff bonds swing.", "Resonances, which the three-phonon rates already count, are subtracted from the four-phonon ones, and a rate that then falls below zero is set to zero.", "The conductivity would be 29% higher without four-phonon scattering, and unchanged in the relaxation-time approximation.", "Our own correction for the longest sound waves, which phono3py's mesh samples poorly, gives 10% of the conductivity.", "Tunnelling isn't calculated again for the mean values without four-phonon scattering, with one isotope of each element and in grains, but is held at 0.63 W/(m K).", "By the fitted force constants, the lowest optical mode at Γ is 58 cm⁻¹, with 96% of its kinetic energy on O (49% on O1 and 42% on O4); and the lowest mode of the waves that double the cell, at q = (0, 0, 1/2), is 51 cm⁻¹, with 92% of its kinetic energy on O (39% on O4 and 36% on O1).", "At 600 K its phonons are strongly damped. Heat then also shifts their frequencies, which is left out, and can change the value by a third or more.", "A separate calculation of its harmonic spectrum, by frozen waves, found no imaginary mode at its own wavevectors."]}, "run_times": {"this_property": ["Drawing of randomly displaced supercells: 2 s on 4 vCPUs (AMD EPYC).", "r²SCAN+U single point, 54 runs (spin-polarised): from 30 s (84 atoms, 6 k-points) to 3.6 min (140 atoms, 12 k-points) on 16 vCPUs (AMD EPYC), summing to 72 min.", "PBEsol+U single point, 2 runs (28 atoms, 36 k-points, spin-polarised): 34 to 36 s each on 4 vCPUs (AMD EPYC).", "PBEsol+U single point (28 atoms, 120 k-points, spin-polarised): 30 s on 16 vCPUs (AMD EPYC).", "PBEsol+U search for the lowest filling of the orbitals (28 atoms, 8 k-points, spin-polarised, light settings): 12 s on 4 vCPUs (AMD EPYC).", "PBEsol+U relaxation (28 atoms, 36 k-points, spin-polarised, 7 steps): 25 s on 16 vCPUs (AMD EPYC).", "PBEsol+U single point with band energies, 3 runs (28 atoms, 120 k-points, spin-polarised): from 38 s (bands at 13 k-points) to 60 s (bands at 55 k-points) on 16 vCPUs (AMD EPYC), summing to 2.3 min.", "PBEsol+U DFPT permittivity and Born charges with their ground state (28 atoms, 48 k-points, 192-point k-mesh for the field's response in a reduced basis, spin-polarised): 5.6 min on 16 vCPUs (AMD EPYC).", "phono3py and our own script, phonon Boltzmann transport with three-phonon scattering and randomly sampled four-phonon processes, after a fit of force constants to given forces (28 atoms, 175 three-phonon q-points): 9.2 min on 16 vCPUs (AMD EPYC).", "Together these used 24 vCPU-hours."]}}